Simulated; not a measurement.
{"formula": "LaIrIn", "space_group": "C2/m", "property": "plasma frequency and Fermi velocity", "method": {"name": "r²SCAN", "program": "The DFT code and BoltzTraP2 26.3.1", "known_error": "In our tests on 28 metals, its plasma frequencies missed the measured ones by 13% in the median and were mostly too high, most of all in the magnets Fe and FeSn, at 1.7 and 2.6 times the measured."}, "notes": ["BoltzTraP2 interpolated the bands from 3186 irreducible k-points. The sums over the Fermi surface are at 300 K, without spin–orbit coupling. The plasma frequency is Drude's, unscreened. All electrons are taken to have one mean free path λ, which isn't calculated. Correlations that make electrons heavier are left out."], "caution": "The crystal's structure or ground state is in some doubt; see the notes after the results.", "values": {"plasma_frequency_eV": 2.82, "rms_fermi_velocity_1e5_m_per_s": 4.21, "resistivity_times_mean_free_path_1e-16_ohm_m2": 27.5, "lowest_plasma_frequency_eV": 2.28, "highest_plasma_frequency_eV": 3.19, "resistivity_times_mean_free_path_along_best_axis_1e-16_ohm_m2": 22.2, "resistivity_times_mean_free_path_along_worst_axis_1e-16_ohm_m2": 38.9}, "structure": {"cell": {"a": 11.88, "b": 4.744, "c": 5.298, "beta": 102.39}, "sites": [["La", "4i", 0.1318, 0, 0.319], ["Ir", "4i", 0.1992, 0, 0.8567], ["In", "4i", 0.4177, 0, 0.2023]], "relaxed_in": "r²SCAN", "starting_structure": "a guess, made by putting other elements into a structure that a learned potential had relaxed, and scaling its cell"}, "ground_state": {"method": "r²SCAN", "program": "dft", "energy_above_hull_meV_per_atom": 18, "magnetic_order": "none"}, "notes_on_the_results": {"notes": ["The plasma frequency is 3.19 eV along b, 2.91 at 22° from the normal to the ab plane and 2.28 along [10−1], with a root mean square of 2.82. On their own k-mesh, these sums have 0.42 states per eV and atom at the Fermi level.", "The resistivity times λ is 22.2 × 10⁻¹⁶ Ω m² along b, 26.0 at 23° from the normal to the ab plane and 38.9 along [10−1], with a harmonic mean of 27.5.", "The remaining notes are on the crystal's structure and ground state.", "The crystal lies 18 meV per atom above another structure of this formula, one from Alexandria in space group Pnma."]}, "run_times": {"this_property": ["r²SCAN single point with band energies, 8 runs (6 atoms, 360 k-points): from 10 s (bands at 320 k-points) to 63 s (bands at 1,593 k-points) on 16 vCPUs (Intel Xeon), summing to 3.4 min.", "BoltzTraP2, band interpolation and Boltzmann transport, 3 runs (6 atoms, 4 bands): from 3 s (152 irreducible k-points) to 7 s (1,148 irreducible k-points) on 4 vCPUs (AMD EPYC), summing to 14 s.", "BoltzTraP2, band interpolation and Boltzmann transport (6 atoms, 4 bands, 3,186 irreducible k-points): 19 s on 32 vCPUs (AMD EPYC).", "Together these used 65 vCPU-minutes."]}}